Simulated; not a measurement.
{"formula": "NdGaO3", "space_group": "Pnma", "property": "orbital make-up of the electronic states", "method": {"name": "r²SCAN, with Löwdin's projections of the states", "program": "our DFT code", "known_error": "In our tests on 61 crystals, our DFT code and VASP agreed within 0.05 eV on a centre and 1 point on a share nine times in ten, but another choice of orbitals often changes a share by 10 to 60% of itself, and typically moves a centre by 0.1 eV, or by 0.3 for an early metal's d and 0.7 for a metal's p."}, "notes": ["Our DFT code projects the states on free atoms' orbitals, made orthogonal by Löwdin's method, and our own script averages over energy, so counts and shares are approximate.", "A shell's centre is the mean energy of the middle 80% of its filled states, over all its element's atoms, and its marks are the means around their 10% and 90% points. Its count includes its share of the bonds, so a formally empty shell has one too.", "What a shell has below the lowest energy that is counted, as in the 2s bands of N, O and F, is left out, so its count can be short.", "Energies are from the valence-band top, and states are counted down to −12 eV, or −17 for Ga 4s. A shell may have gaps between its marks, so its centre is a mean and needn't be a level. Weight in a distant band can pull a mark far out, and the centre too.", "The shares of the highest filled and the lowest empty state are means over any states that are degenerate with them. Those within 0.3 eV can differ, since a flatter band nearby can outweigh that state.", "The rest of the states lies in shells that aren't named, such as most elements' outer s, or in no orbital, as between the atoms. At the lowest empty state it is so large that the named shells are a poor description. Most metals' empty p shells aren't projected on, so their neighbours' counts and shares take in part of that weight.", "The d shell of Nd is wide enough to take in part of the neighbours' states, so its weight in the filled states can be too high.", "The remaining notes are on the crystal's structure and ground state.", "Nd is calculated as trivalent, with its 4f electrons held in the core, so their moment and levels are left out. Its PAW file is pslibrary's, regenerated with an added f projector that was set by agreement with VASP.", "The gap in r²SCAN is usually too narrow, but the 4f levels that are left out, above all Pr's and Tb's, can really lie inside a wide gap, and make the real one narrower still."], "caution": "The crystal's structure or ground state is in some doubt; see the notes after the results.", "values": {"filled_shells": {"Nd 5d": {"electrons_per_atom": 1.2, "centre_eV": -2.22, "lower_mark_eV": -4.5, "upper_mark_eV": -0.7}, "Ga 4s": {"electrons_per_atom": 0.5, "centre_eV": -5.75, "lower_mark_eV": -10.8, "upper_mark_eV": -2.8}, "Ga 4p": {"electrons_per_atom": 0.7, "centre_eV": -3.34, "lower_mark_eV": -5.1, "upper_mark_eV": -1.5}, "O 2p": {"electrons_per_atom": 4.9, "centre_eV": -1.71, "lower_mark_eV": -4.4, "upper_mark_eV": -0.3}}, "shares_within_0.3_eV_of_the_valence_band_top_percent": {"O 2p": 95, "Nd 5d": 2, "the rest": 3}, "shares_within_0.3_eV_of_the_conduction_band_bottom_percent": {"Ga 4s": 48, "O 2p": 12, "Nd 5d": 3, "Ga 4p": 1, "the rest": 36}, "shares_of_the_highest_filled_state_percent": {"O 2p": 94, "Nd 5d": 4, "the rest": 3}, "shares_of_the_lowest_empty_state_percent": {"Ga 4s": 48, "O 2p": 11, "Nd 5d": 1, "the rest": 40}}, "structure": {"cell": {"a": 5.516, "b": 7.721, "c": 5.433}, "sites": [["Nd", "4c", 0.0445, 0.25, 0.4893], ["Ga", "4a", 0, 0, 0], ["O", "4c", 0.4823, 0.25, 0.5802], ["O", "8d", 0.2117, 0.543, 0.7126]], "relaxed_in": "r²SCAN", "starting_structure": "a measured one from the Crystallography Open Database"}, "ground_state": {"method": "r²SCAN", "program": "our DFT code", "energy_above_hull_meV_per_atom": 0, "magnetic_order_without_4f_moments": "none"}, "notes_on_the_results": {"notes": ["The remaining notes are on the crystal's structure and ground state.", "Learned potentials relaxed some other structures of this formula and put them higher, and DFT didn't calculate them, so one may still be lower."]}, "run_times": {"this_property": ["Our DFT code, r²SCAN single point with density of states (20 atoms, 100 k-points, 700-point k-mesh for the density of states): 27 s on 16 vCPUs (AMD EPYC)."]}}